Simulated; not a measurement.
{"formula": "Ti2GaSi", "space_group": "Amm2", "property": "orbital make-up of the electronic states", "method": {"name": "r²SCAN, with Löwdin's projections of the states", "program": "our DFT code", "known_error": "In our tests on 61 crystals, our DFT code and VASP agreed within 0.05 eV on a centre and 1 point on a share nine times in ten, but another choice of orbitals often changes a share by 10 to 60% of itself, and typically moves a centre by 0.1 eV, or by 0.3 for an early metal's d and 0.7 for a metal's p."}, "notes": ["Our DFT code projects the states on free atoms' orbitals, made orthogonal by Löwdin's method, and our own script averages over energy, so counts and shares are approximate.", "A shell's centre is the mean energy of the middle 80% of its filled states, over all its element's atoms, and its marks are the means around their 10% and 90% points. Its count includes its share of the bonds, so a formally empty shell has one too.", "Energies are from the Fermi level, and states are counted down to −17 eV. A shell may have gaps between its marks, so its centre is a mean and needn't be a level. Weight in a distant band can pull a mark far out, and the centre too.", "Densities of states are of both spins, and are converged to about 5%, except beside narrow peaks and in dips. Those at the Fermi level are averaged over about 0.1 eV, so beside a steep edge they take in its tail.", "The rest of the states lies in shells that aren't named, such as most elements' outer s, or in no orbital, as between the atoms. Most metals' empty p shells aren't projected on, so their neighbours' counts and shares take in part of that weight."], "values": {"filled_shells": {"Ti 3d": {"electrons_per_atom": 3.0, "centre_eV": -1.6, "lower_mark_eV": -4.8, "upper_mark_eV": -0.3}, "Ga 4s": {"electrons_per_atom": 1.1, "centre_eV": -7.06, "lower_mark_eV": -10.3, "upper_mark_eV": -3.1}, "Ga 4p": {"electrons_per_atom": 2.5, "centre_eV": -3.17, "lower_mark_eV": -8.1, "upper_mark_eV": -1.0}, "Si 3p": {"electrons_per_atom": 3.0, "centre_eV": -3.39, "lower_mark_eV": -6.9, "upper_mark_eV": -1.5}}, "states_at_the_fermi_level_per_eV_per_atom": 0.51, "mean_states_per_eV_per_atom_in_ranges_from_the_fermi_level": {"−1.5 to 0 eV": 0.68, "−0.3 to 0 eV": 0.55, "0 to 0.3 eV": 0.52, "0 to 1.5 eV": 0.65}, "shares_at_the_fermi_level_percent": {"Ti 3d": 88, "Ga 4p": 5, "Si 3p": 2, "the rest": 5}, "states_at_the_fermi_level_per_eV_per_atom_of_its_element": {"Ti 3d": 0.91, "Ga 4s": 0.004, "Ga 4p": 0.093, "Si 3p": 0.051}}, "structure": {"cell": {"a": 3.65, "b": 3.593, "c": 9.487}, "sites": [["Ti", "2a", 0, 0, 0], ["Ti", "2b", 0.5, 0, 0.2827], ["Ga", "2a", 0, 0, 0.7272], ["Si", "2b", 0.5, 0, 0.5555]], "relaxed_in": "r²SCAN", "starting_structure": "a calculated one from the Alexandria database"}, "ground_state": {"method": "r²SCAN", "program": "our DFT code", "energy_above_hull_meV_per_atom": 43, "magnetic_order": "none"}, "notes_on_the_results": {"notes": ["Within 1.5 eV of the Fermi level the density of states, per eV and atom and averaged over about 0.1 eV, is highest (0.99) at the upper end of that range. Within 1.5 eV of the Fermi level it is lowest (0.34) at +0.55 eV."]}, "run_times": {"this_property": ["Our DFT code, r²SCAN single point with density of states (4 atoms, 1,210 k-points, 7,200-point k-mesh for the density of states): 11 s on 16 vCPUs (AMD EPYC)."]}}